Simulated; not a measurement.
{"formula": "Y3Rh2AuZn3", "space_group": "P-62m", "property": "Bader charges", "method": {"name": "r²SCAN, with Bader's analysis of the density", "program": "our DFT code", "known_error": "In our tests on over 100 crystals, our DFT code's and VASP's mean charges of an element differed by 0.01 e in the median, and by about 0.3 e at most, in perchlorates, where our DFT code's match a calculation with all the electrons."}, "notes": ["A Bader charge is not an oxidation state: in a salt it's usually smaller, and in an alloy it also counts how the atoms share the space.", "Our own script averages the atoms' charges, and gives any maximum of the density on a bond between two like atoms of a non-metal or metalloid to those atoms.", "Electrons between the atoms, as in an electride, count as an atom's unless the density has a maximum there.", "The values leave out spin–orbit coupling."], "structure": {"cell": {"a": 7.248, "c": 3.828}, "sites": [["Y", "3f", 0.4101, 0, 0], ["Rh", "2d", "1/3", "2/3", 0.5], ["Au", "1a", 0, 0, 0], ["Zn", "3g", 0.7367, 0, 0.5]], "relaxed_in": "r²SCAN", "starting_structure": "a calculated one from the Open Quantum Materials Database"}, "values": {"mean_charges_e": {"Y": 1.67, "Rh": -1.67, "Au": -1.34, "Zn": -0.12}, "mean_basin_volumes_Å3": {"Y": 15.2, "Rh": 25.8, "Au": 25.5, "Zn": 17.1}}, "ground_state": {"method": "r²SCAN", "program": "our DFT code", "energy_above_hull_meV_per_atom": 19, "magnetic_order": "none"}, "run_times": {"this_property": ["Our DFT code, r²SCAN single point with Bader charges (9 atoms, 637 k-points): 33 s on 4 vCPUs (AMD EPYC)."]}}